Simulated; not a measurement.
{"formula": "LaMnTeO6", "space_group": "C2/c", "property": "phonon spectrum", "method": {"name": "harmonic phonons by finite displacements in r²SCAN+U", "program": "Our DFT code for the forces and phonopy 4.13 for the interpolation, with our own scripts for the force constants and sums", "known_error": "In our tests of r²SCAN, 11 of 136 crystals with a measured structure had an imaginary mode, and in 7 crystals whose lowest mode was at 20i to 73i cm⁻¹, VASP's lay within 9 cm⁻¹ of it."}, "notes": ["The force constants are from frozen waves at 6 distinct wavevectors, on a superlattice that is at least 10 Å across.", "The LO–TO splitting is from Born charges and ε∞ found by perturbation theory in our DFT code with PBEsol+U, on the crystal as relaxed in PBEsol+U, with a U of 3.9 eV on Mn, so the longitudinal modes and the highest frequency are less sure than the rest.", "The optical frequencies at Γ are without the shift of the longitudinal modes.", "The zone's boundary is listed only where a wave doubles the cell.", "The dispersion's lines are in the reciprocal axes of the conventional cell, and run from Γ up to the wave that doubles the primitive cell. A point with * is interpolated, which is least sure for the lowest branches, and can make a real mode imaginary. At ζ = 0 the longitudinal modes have their shift for that direction.", "A negative frequency is an imaginary one.", "Wavevectors q are in the reciprocal axes of the conventional cell. After ≡ comes the shortest equivalent one.", "The values leave out spin–orbit coupling.", "The remaining notes are on the crystal's structure and ground state.", "In our tests on oxides, the gap in r²SCAN with a U missed measured ones by 0.5 eV on average, and was about as often too wide as too narrow.", "r²SCAN+U can choose the wrong magnetic order, or give one to a crystal that really has none.", "With a U, an order of the d orbitals can distort a crystal far more than it really does."], "caution": "Some of these results are doubtful; see the notes after them.", "values": {"has_imaginary_modes": true, "most_imaginary_frequency_cm-1": -19, "most_imaginary_at": "q = (1, 0, 0) ≡ (0, 1, 0)", "highest_frequency_cm-1": 742, "optical_frequencies_at_gamma_cm-1": [85, 86, 93, 93, 111, 121, 125, 132, 159, 176, 182, 189, 199, 208, 231, 247, 264, 271, 287, 292, 303, 307, 322, 327, 328, 355, 360, 392, 396, 396, 411, 419, 421, 503, 508, 535, 543, 548, 550, 568, 575, 590, 591, 593, 647, 654, 662, 663, 717, 722, 737], "highest_longitudinal_frequency_at_gamma_cm-1": 741, "frequencies_at_zone_boundary_cm-1": {"q = (1, 0, 0) ≡ (0, 1, 0)": [-19, 57, 64, 94, 98, 100, 121, 121, 127, 133, 148, 160, 187, 192, 198, 215, 228, 228, 231, 244, 271, 274, 278, 279, 294, 302, 334, 334, 334, 335, 399, 400, 417, 425, 443, 446, 522, 523, 547, 556, 558, 560, 587, 597, 598, 611, 612, 617, 654, 669, 683, 706, 713, 739], "q = (1/2, 1/2, 0)": [35, 64, 76, 85, 97, 105, 112, 116, 125, 132, 146, 164, 180, 183, 213, 218, 224, 229, 254, 260, 264, 264, 277, 281, 293, 293, 342, 343, 366, 367, 392, 403, 419, 428, 443, 443, 525, 526, 531, 532, 560, 577, 579, 585, 600, 606, 608, 633, 652, 672, 679, 714, 715, 728], "q = (0, 0, 1/2)": [49, 49, 50, 50, 83, 83, 109, 109, 116, 116, 165, 165, 179, 179, 192, 192, 220, 220, 266, 266, 281, 281, 301, 301, 317, 317, 327, 327, 357, 357, 394, 394, 414, 414, 417, 417, 506, 506, 542, 542, 558, 558, 569, 569, 590, 590, 641, 641, 659, 659, 719, 719, 735, 735], "q = (1, 0, 1/2) ≡ (0, 1, 1/2)": [54, 54, 77, 77, 92, 92, 120, 120, 133, 133, 153, 153, 188, 188, 208, 208, 224, 224, 242, 242, 272, 272, 278, 278, 300, 300, 331, 331, 338, 338, 400, 400, 420, 420, 447, 447, 522, 522, 547, 547, 564, 564, 587, 587, 606, 606, 615, 615, 662, 662, 692, 692, 729, 729], "q = (1/2, 1/2, 1/2)": [64, 74, 81, 82, 86, 88, 112, 113, 118, 134, 157, 158, 181, 182, 214, 216, 226, 231, 257, 258, 265, 266, 272, 278, 294, 295, 340, 347, 364, 368, 396, 397, 420, 425, 441, 451, 525, 528, 529, 532, 566, 567, 581, 582, 600, 604, 618, 626, 656, 663, 689, 702, 725, 726]}, "dispersion_cm-1": {"(ζ, 0, 0)": {"ζ = 0": [0, 0, 0, 85, 86, 93, 93, 121, 124, 125, 139, 160, 176, 182, 199, 202, 208, 231, 256, 271, 287, 292, 296, 303, 307, 325, 327, 328, 355, 360, 392, 396, 411, 419, 421, 457, 503, 508, 541, 543, 550, 568, 575, 580, 589, 591, 634, 647, 654, 663, 692, 717, 722, 737], "ζ = 1/2*": [67, 76, 80, 87, 102, 108, 114, 116, 127, 128, 142, 154, 184, 186, 199, 204, 215, 220, 241, 255, 269, 269, 284, 285, 323, 330, 332, 336, 350, 354, 391, 397, 432, 438, 440, 445, 505, 509, 543, 546, 562, 576, 577, 585, 605, 608, 609, 624, 655, 664, 689, 709, 715, 729], "ζ = 1": [-19, 57, 64, 94, 98, 100, 121, 121, 127, 133, 148, 160, 187, 192, 198, 215, 228, 228, 231, 244, 271, 274, 278, 279, 294, 302, 334, 334, 334, 335, 399, 400, 417, 425, 443, 446, 522, 523, 547, 556, 558, 560, 587, 597, 598, 611, 612, 617, 654, 669, 683, 706, 713, 739]}, "(0, ζ, 0)": {"ζ = 0": [0, 0, 0, 85, 86, 93, 94, 111, 125, 132, 150, 159, 176, 182, 189, 199, 213, 231, 247, 264, 271, 287, 300, 304, 307, 322, 327, 328, 360, 360, 396, 396, 411, 416, 419, 421, 508, 535, 541, 543, 548, 568, 575, 583, 589, 593, 619, 647, 662, 663, 679, 722, 737, 741], "ζ = 1/2*": [40, 64, 69, 84, 94, 99, 109, 118, 122, 128, 139, 162, 169, 171, 182, 202, 216, 233, 238, 265, 282, 284, 288, 301, 318, 318, 325, 326, 333, 340, 397, 408, 412, 425, 429, 438, 526, 526, 530, 548, 556, 564, 581, 593, 593, 603, 617, 629, 659, 664, 680, 716, 721, 742], "ζ = 1": [-19, 57, 64, 94, 98, 100, 121, 121, 127, 133, 148, 160, 187, 192, 198, 215, 228, 228, 231, 244, 271, 274, 278, 279, 294, 302, 334, 334, 334, 335, 399, 400, 417, 425, 443, 446, 522, 523, 547, 556, 558, 560, 587, 597, 598, 611, 612, 617, 654, 669, 683, 706, 713, 739]}, "(0, 0, ζ)": {"ζ = 0": [0, 0, 0, 85, 86, 93, 94, 116, 121, 125, 147, 172, 176, 182, 190, 199, 208, 231, 257, 271, 287, 287, 292, 303, 307, 324, 327, 328, 355, 360, 392, 396, 409, 412, 419, 421, 503, 508, 541, 543, 550, 562, 568, 575, 589, 591, 634, 647, 654, 663, 717, 722, 726, 737], "ζ = 1/4*": [26, 26, 44, 71, 71, 102, 103, 113, 116, 119, 152, 174, 175, 182, 190, 195, 212, 228, 260, 270, 282, 284, 296, 305, 308, 323, 327, 327, 355, 359, 392, 395, 411, 414, 418, 420, 504, 508, 541, 542, 552, 563, 567, 573, 590, 590, 636, 645, 656, 662, 718, 720, 730, 737], "ζ = 1/2": [49, 49, 50, 50, 83, 83, 109, 109, 116, 116, 165, 165, 179, 179, 192, 192, 220, 220, 266, 266, 281, 281, 301, 301, 317, 317, 327, 327, 357, 357, 394, 394, 414, 414, 417, 417, 506, 506, 542, 542, 558, 558, 569, 569, 590, 590, 641, 641, 659, 659, 719, 719, 735, 735]}}, "density_of_states": {"bin_width_cm-1": 40, "percent_of_modes": [0, 5, 10, 6, 6, 6, 7, 7, 7, 3, 6, 2, 2, 6, 8, 6, 4, 4, 3], "percent_imaginary": "<0.1"}, "mean_frequency_cm-1": null, "zero_point_energy_meV_per_atom": null, "vibrational_entropy_J_per_K_mol_atoms": null, "isochoric_heat_capacity_J_per_K_mol_atoms": null}, "structure": {"cell": {"a": 5.342, "b": 8.825, "c": 10.396, "beta": 91.5}, "sites": [["La", "4a", 0, 0, 0], ["Mn", "4e", 0, 0.3284, 0.25], ["Te", "4e", 0, 0.6646, 0.25], ["O", "8f", 0.1253, 0.4956, 0.3534], ["O", "8f", 0.1617, 0.1962, 0.8628], ["O", "8f", 0.1936, 0.1766, 0.3478]], "relaxed_in": "r²SCAN+U (U = 1.7 eV on Mn)", "starting_structure": "a calculated one from the Open Quantum Materials Database"}, "ground_state": {"method": "r²SCAN+U", "program": "our DFT code", "energy_above_hull_meV_per_atom": 0, "magnetic_order": "ferromagnetic", "kind_of_order_is_decided_in_this_method": false}, "notes_on_the_results": {"notes": ["There are imaginary modes at 1 of the 6 wavevectors that were calculated. The lowest calculated mode is 19i cm⁻¹ at the zone-boundary point q = (1, 0, 0) ≡ (0, 1, 0). It has 53% of its kinetic energy on La, 20% on O and 19% on Te. So the crystal would probably distort at 0 K, unless zero-point motion prevents it. Heat can make such a structure stable, which harmonic phonons can't show.", "The sums over the modes don't count as values, since they need every mode to be real. With every imaginary mode taken as a real one of the same size, the sums over the zone give a mean frequency of 364 cm⁻¹, a zero-point energy of 67.6 meV per atom, and at 298 K an entropy of 19.8 and a heat capacity of 18.8 J/(K·mol of atoms). The lowest gap in the spectrum runs from 368 to 379 cm⁻¹.", "The forces are those of its calculated ferromagnetic order at 0 K.", "Its d or f orbitals are ordered, and how its modes split depends on which of their states the search found.", "The remaining notes are on the crystal's structure and ground state.", "The crystal's relaxation began in space group P-31c with 18 atoms in the primitive cell, and didn't keep that symmetry.", "The magnetic order is undecided, since the lowest states are too close to rank with confidence.", "The gap depends on the order: in r²SCAN+U and on the same k-points, another state, with opposed spins and no net moment, has a gap that is 0.16 eV wider."]}, "run_times": {"this_property": ["Our DFT code, r²SCAN+U single point, 134 runs (spin-polarised): from 18 s (18 atoms, 128 k-points) to 3.5 min (36 atoms, 64 k-points) on 16 vCPUs, summing to 2.7 h.", "Our DFT code, PBEsol+U single point, 4 runs (18 atoms, spin-polarised): from 9 s (24 k-points, light settings) to 22 s (42 k-points) on 4 vCPUs (AMD EPYC), summing to 55 s.", "Our DFT code, PBEsol+U single point (18 atoms, 180 k-points, spin-polarised): 14 s on 16 vCPUs (AMD EPYC).", "Our DFT code, PBEsol+U search for the lowest filling of the orbitals, 2 runs (18 atoms, 12 k-points, spin-polarised, light settings): 8 to 20 s each on 4 vCPUs (AMD EPYC).", "Our DFT code, PBEsol+U relaxation (18 atoms, 42 k-points, spin-polarised, 8 steps): 21 s on 16 vCPUs (AMD EPYC).", "Our DFT code, PBEsol+U single point with band energies, 2 runs (18 atoms, 180 k-points, spin-polarised): 16 s (bands at 10 k-points) and 24 s (bands at 94 k-points) on 16 vCPUs (AMD EPYC).", "Our DFT code, PBEsol+U DFPT permittivity and Born charges with their ground state (18 atoms, 108 k-points, further k-points of its own for the field's response, spin-polarised): 62 s on 16 vCPUs (AMD EPYC).", "phonopy, phonon spectrum and thermal properties from given force constants (18 atoms): 5 s on 4 vCPUs (AMD EPYC).", "phonopy, phonon density of states from given force constants (18 atoms): 2 s on 4 vCPUs (AMD EPYC).", "phonopy, phonon dispersion from given force constants (18 atoms): 2 s on 4 vCPUs (AMD EPYC).", "Together these used 44 vCPU-hours."]}}